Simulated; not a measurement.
{"formula": "ErNiSi3", "space_group": "Cmmm", "property": "surface energy and work function", "of": {"face": "(1 3 1)", "termination": "NiSi3, with 2 Er at 0.42 Å beneath it as cut"}, "method": {"name": "r²SCAN on a slab", "program": "our DFT code", "known_error": "In our r²SCAN tests, work functions were 0.2 eV too low on average and up to 0.7 (37 faces of 16 crystals), and five elements' mean surface energies within 21% of measurement; compounds' are untested."}, "notes": ["The slab has no spin, so any moment that Ni would take up at the face is left out.", "The surface stress is rough: in our test on one face of a metal, it went from 0.8 to 1.9 N/m with the mesh and the thickness.", "The cut breaks 16.1 Er–Si (2.95 to 3.07 Å), 6.5 Er–Ni (3.02 Å), 6.5 Ni–Si (2.25 to 2.26 Å) and 1.6 Si–Si (2.37 Å) bonds per nm², for the two new faces together.", "The slab is bare and stoichiometric. A learned potential (PET-OMat) chose its cut and starting positions, from which r²SCAN relaxed it. A reconstruction may have been missed, and no other thickness was tried.", "The remaining notes are on the crystal's structure and ground state.", "Er is calculated as trivalent, with its 4f electrons held in the core, so their moment and levels are left out. Its PAW file is pslibrary's, regenerated with an added f projector that was set by agreement with VASP."], "structure": {"cell": {"a": 3.899, "b": 20.847, "c": 3.918}, "sites": [["Er", "4i", 0, 0.1688, 0], ["Ni", "4j", 0, 0.3894, 0.5], ["Si", "4i", 0, 0.4436, 0], ["Si", "4j", 0, 0.0565, 0.5], ["Si", "4j", 0, 0.2822, 0.5]], "relaxed_in": "r²SCAN", "starting_structure": "a measured one from the Crystallography Open Database", "slab": {"atoms": 40, "thickness_A": 10.3, "surface_cell": {"a": 5.53, "b": 11.31, "gamma": 97.1}}}, "values": {"surface_energy_J_per_m2": 1.44, "work_function_eV": 4.08, "tensile_surface_stress_averaged_over_directions_N_per_m": -0.4, "outer_atoms_move_out_from_slab_middle_A": {"Si": {"least": -0.44, "greatest": -0.01}, "Ni": -0.27}}, "ground_state": {"method": "r²SCAN", "program": "our DFT code", "energy_above_hull_meV_per_atom": 0, "magnetic_order_without_4f_moments": "none"}, "run_times": {"this_property": ["The learned potential PET-OMat, first guess at the structure, which DFT may not use (10 atoms): 10 s on 4 vCPUs (AMD EPYC).", "The learned potential PET-OMat, screening and relaxations of candidate slabs, 3 runs (at most 112 atoms): from 38 s (1 face) to 2.9 min (14 faces) on 16 vCPUs, summing to 4.3 min.", "Our DFT code, r²SCAN relaxation in a fixed cell, 3 runs (cell with vacuum, 5 steps): from 51 s (40 atoms, 49 k-points) to 91 s (40 atoms, 28 k-points) on 16 vCPUs (Intel Xeon), summing to 3.4 min.", "Our DFT code, r²SCAN single point, 6 runs: from 23 s (20 atoms, 700 k-points) to 1.7 min (30 atoms, 84 k-points, cell with vacuum) on 16 vCPUs, summing to 4.5 min.", "Together these used 3.3 vCPU-hours.", "These runs were for 3 cuts of its faces together."]}}